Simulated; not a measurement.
{"formula": "Ag3CrF8", "space_group": "C222", "property": "relaxed structure and formation energy", "method": {"name": "r²SCAN+U (U = 1 eV on Cr)", "program": "dft", "known_error": "On oxides and halides with a U in our tests, it missed measured formation enthalpies by 0.03 eV per atom and volumes by 1% on average. Its competing phases and elements may have used any of our builds. Put on one zero, their energies agreed within 0.13 meV per atom in nine of ten, but about one magnetic run in fifty ended in another state."}, "notes": ["The hull is built from a list of measured and predicted phases of these elements, in the same method. Most of those were relaxed by a learned potential and then loosely by DFT, which in a few left the potential's cell as it was.", "The energies of the metals with a U, and of O₂, F₂ and Cl₂, each have a shift that is fitted to measured formation enthalpies.", "In our tests on fluorides of Cr and Co, the method favoured the metal's higher valence by about 0.2 eV per metal atom, which bears on the energy above the hull.", "A label such as Ag1 counts that element's sites, in the structure's order.", "The formation energy is relative to fcc Ag, Cr's fitted energy and F₂'s fitted energy.", "Our list of phases has no other structure of this formula, so none was compared.", "r²SCAN+U can choose the wrong magnetic order, or give one to a crystal that really has none."], "caution": "Some of these results are doubtful; see the notes after them.", "values": {"formation_energy_eV_per_atom": -1.842, "energy_above_hull_meV_per_atom": 52, "band_gap_eV": 0.0, "states_at_fermi_level_per_eV_per_atom": 0.11, "unenhanced_sommerfeld_coefficient_mJ_per_K2_per_mol_of_atoms": 0.25, "density_g_per_cm3": 4.49, "volume_Å3_per_atom": 16.26, "magnetic_order": "antiferromagnetic", "kind_of_order_is_decided_in_this_method": true, "net_moment_μB_per_formula_unit": 0.0, "dimensions_of_bonding": 3, "is_polar": false, "nearest_neighbours_Å": {"Cr–F": 1.87, "Ag–F": 2.1}, "neighbours": {"Ag1": "6 F (2 at 2.10 and 4 at 2.34 Å)", "Ag2": "6 F (2 at 2.24, 2 at 2.28 and 2 at 2.56 Å)", "Cr": "6 F (4 at 1.87 and 2 at 1.92 Å) [CrF₆ octahedron, angles 86 to 94°]", "F1": "3 Ag (1 at 2.10 and 2 at 2.24 Å)", "F2": "1 Cr at 1.92 Å and 2 Ag at 2.28 Å", "F3": "1 Cr at 1.87 Å and 2 Ag at 2.34 and 2.56 Å"}, "shortest_distances_of_other_pairs_Å": {"Ag–Cr": 3.32, "Ag–Ag": 3.41}, "lowest_mixture_of_other_formulas": [{"formula": "AgF2", "space_group": "Pbca", "share_of_atoms": 0.5, "formation_energy_eV_per_atom": -1.342, "structure_is_from": "the Materials Project"}, {"formula": "Ag2CrF5", "space_group": "C2/c", "share_of_atoms": 0.333, "formation_energy_eV_per_atom": -2.145, "structure_is_from": "Alexandria"}, {"formula": "CrF3", "space_group": "R-3c", "share_of_atoms": 0.167, "formation_energy_eV_per_atom": -3.044, "structure_is_from": "the Materials Project"}], "energy_above_that_mixture_meV_per_atom": 52}, "structure": {"cell": {"a": 5.58, "b": 10.526, "c": 6.645}, "sites": [["Ag", "2a", 0, 0, 0], ["Ag", "4k", 0.25, 0.25, 0.7492], ["Cr", "2d", 0, 0, 0.5], ["F", "4g", 0, 0.1993, 0], ["F", "4h", 0, 0.1822, 0.5], ["F", "8l", 0.229, 0.0086, 0.7058]], "relaxed_in": "r²SCAN+U (U = 1 eV on Cr)", "before_relaxation": {"source": "a calculated one from the Alexandria database", "space_group": "C222", "cell": {"a": 5.645, "b": 10.789, "c": 6.707}, "sites": [["Ag", "2a", 0, 0, 0], ["Ag", "4k", 0.25, 0.25, 0.7485], ["Cr", "2d", 0, 0, 0.5], ["F", "4g", 0, 0.1981, 0], ["F", "4h", 0, 0.1839, 0.5], ["F", "8l", 0.232, 0.0106, 0.7085]]}}, "notes_on_the_results": {"notes": ["A learned potential took the relaxation's first steps, and DFT finished it. Its relaxation looked for no distortion of lower symmetry, except any that an order of spins or orbitals brings. A separate calculation of its harmonic phonons, in the same method, gave an imaginary mode. That may mean that the crystal would distort at 0 K, but in a metal or a magnet it can also be only an error of that calculation. These values are for the structure as given.", "The states at the Fermi level are averaged over about 0.1 eV. Its bands overlap so little that this average may be what gives it most of them, so they and the Sommerfeld coefficient are only rough.", "Through its 6 F, Ag1 shares edges with 4 Ag and 2 Cr. Through its 6 F, Ag2 shares edges with 2 Ag and 2 Cr, and corners with 4 Ag (Ag–F–Ag 144 to 152°). Through its 6 F, Cr shares edges with 6 Ag.", "The relaxed crystal is itself among the listed phases, one from Alexandria.", "In its magnetic order, a distortion strains the crystal by up to 1.2% and shifts atoms by up to 0.09 Å, which is averaged out in the structure that is given.", "Occupations of the d shells' natural orbitals, out of 1 for each spin, with U = 1 eV on Cr: Cr, majority 0.95 × 2, 0.86, 0.28, 0.25 and minority 0.23, 0.21, 0.11, 0.10, 0.09.", "The electrons with a U may settle in several states, and this is the lowest that a search found in this cell.", "Any gap is under 0.05 eV, as the valence and conduction bands touch or nearly do. They are at most 0.04 eV apart.", "The crystal comes out as a metal with its U, which suits insulators: a U favours moments, and an order of charges or orbitals that would open a gap can be missed."]}, "run_times": {"relaxation_and_ground_state": ["The learned potential PET-OMat, first guess at the structure, which DFT may not use (12 atoms): 9 s on 4 vCPUs (AMD EPYC).", "r²SCAN+U single point, 14 runs: from 12 s (12 atoms, 90 k-points, light settings) to 35 s (12 atoms, 90 k-points, spin-polarised, light settings) on 4 vCPUs (AMD EPYC), summing to 5.9 min.", "r²SCAN+U single point, 16 runs (spin-polarised): from 15 s (24 atoms, 60 k-points, light settings) to 1.8 min (24 atoms, 240 k-points) on 16 vCPUs (AMD EPYC), summing to 10 min.", "r²SCAN+U search for the lowest filling of the orbitals, 3 runs (spin-polarised, light settings): from 19 s (12 atoms, 3×3×3 k-mesh) to 30 s (24 atoms, 8 k-points) on 4 vCPUs (AMD EPYC), summing to 73 s.", "r²SCAN+U relaxation, 4 runs (spin-polarised): from 29 s (12 atoms, 240 k-points, 6 steps) to 2.0 min (24 atoms, 96 k-points, 7 steps) on 16 vCPUs (AMD EPYC), summing to 5.8 min.", "r²SCAN+U single point, 2 runs (12 atoms, 90 k-points, spin-polarised, light settings): 89 s to 1.9 min each on 4 vCPUs (AMD EPYC).", "r²SCAN+U single point with band energies, 3 runs (24 atoms, 240 k-points, spin-polarised): from 82 s (bands at 10 k-points) to 2.8 min (bands at 201 k-points) on 16 vCPUs (AMD EPYC), summing to 6.0 min.", "Together these used 6.6 vCPU-hours."]}}